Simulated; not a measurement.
{"formula": "Y3NbO7", "space_group": "C222_1", "property": "piezoelectric response", "method": {"name": "r²SCAN, from the Berry phases and stresses of strained cells, the Born charges and the vibrations at Γ, at 0 K", "program": "dft", "known_error": "In our tests of r²SCAN on three crystals like wurtzite, d₃₃ was 2 to 20% from the measured one, and a soft crystal's coefficients, or those whose electrons' and atoms' parts largely cancel, can be much further off."}, "notes": ["The coefficients are the independent ones of one domain, in Voigt's notation, with x along a and y in the plane of a and b. e is for a held strain, and d for a free crystal.", "The remaining notes are on the crystal's structure and ground state.", "In a wide-gap oxide of Ti, V, Nb, Ta, Mo or W, the gap in r²SCAN is typically 0 to 15% below the measured edge of absorption, by our tests."], "structure": {"cell": {"a": 7.514, "b": 10.486, "c": 7.428}, "sites": [["Y", "4a", 0.0353, 0, 0], ["Y", "8c", 0.2322, 0.2681, 0.759], ["Nb", "4a", 0.5024, 0, 0], ["O", "4b", 0, 0.1289, 0.25], ["O", "4b", 0, 0.5691, 0.25], ["O", "4b", 0, 0.8604, 0.25], ["O", "8c", 0.1787, 0.372, 0.0447], ["O", "8c", 0.2057, 0.3769, 0.4767]], "relaxed_in": "r²SCAN", "starting_structure": "a calculated one from the Alexandria database"}, "values": {"largest_longitudinal_e_C_per_m2": 0.25, "largest_longitudinal_d_pC_per_N": 1.8, "largest_shear_d_pC_per_N": 9.1, "size_of_hydrostatic_d_pC_per_N": 0.0, "largest_longitudinal_g_mV_m_per_N": 7.5, "largest_thickness_coupling_k2_percent": 0.1, "largest_shear_thickness_coupling_k2_percent": 0.6, "largest_clamped_film_e31f_C_per_m2": 0.62, "largest_harvesting_figure_GPa": 1.3, "e_C_per_m2": {"e14": -0.1, "e25": 0.06, "e36": -0.61}, "d_pC_per_N": {"d14": -1.0, "d25": 0.7, "d36": -9.1}, "elastic_constants_GPa": {"C11": 183, "C12": 76.4, "C13": 107, "C22": 292, "C23": 110, "C33": 308, "C44": 101, "C55": 95.3, "C66": 67.8}}, "ground_state": {"method": "r²SCAN", "program": "dft", "energy_above_hull_meV_per_atom": 7, "magnetic_order": "none"}, "notes_on_the_results": {"notes": ["The longitudinal e is largest in size along (x, y, z) = (0.58, 0.58, 0.58), at −0.25 C/m². Of that, +0.06 comes from the electrons with the atoms held, and −0.31 from the atoms' shifts, to which the vibration at 94 cm⁻¹ (66% Nb, 19% Y and 15% O, by kinetic energy) gives −0.22.", "A plate's most nearly longitudinal thickness vibration has a coupling k² of up to 0.1%, with the plate's normal along (x, y, z) = (0.63, 0.58, 0.51). Along it, the static permittivity with the cell held is 26.7, and the stiffness against stretching is 259 GPa. A shear thickness vibration's k² is up to 0.6%, with the normal along (x, y, z) = (0.76, 0.00, 0.65). Its motion is along (x, y, z) = (0.00, 1.00, 0.00), with an e of 0.35 C/m² in size and a stiffness at zero field of 81.6 GPa. The static permittivity along that normal is 28.3.", "In a film that its substrate holds in the plane, the transverse coefficient e₃₁,f, which is the charge on its faces for a stretch in the plane, is up to 0.62 C/m² in size, with the film's normal along c. With that normal, e₃₁,f is −0.62 C/m² for a stretch along (x, y, z) = (0.71, 0.71, 0.00), against +0.62 for one across that. Of the −0.62, +0.02 comes from the electrons with the atoms held, and −0.64 from the atoms' shifts, to which the vibration at 94 cm⁻¹ (66% Nb, 19% Y and 15% O, by kinetic energy) gives −0.57. The harvesting figure e₃₁,f²/ε is up to 1.3 GPa, with the normal along c, where the film's relative permittivity is 32.4.", "In size, the largest longitudinal d is 1.8 pC/N, along (x, y, z) = (0.58, 0.58, 0.58). The largest voltage coefficient g of a plate with electrodes on its faces, which is d over the free crystal's permittivity, both along its normal, is 7.5 mV m/N, along (x, y, z) = (0.59, 0.59, 0.54). The largest shear coefficient of any cut is 9.1 pC/N in size, with the field along c, and the shear in the plane normal to the field. The crystal isn't polar, so an equal pressure on all sides gives no polarisation."]}, "run_times": {"this_property": ["r²SCAN DFPT Γ-point phonons, permittivity and Born charges with their ground state (22 atoms, 36 k-points, further k-points of its own for the field's response): 81 s on 16 vCPUs (AMD EPYC).", "r²SCAN single point with Berry-phase polarisation, 7 runs (22 atoms, 4×4×4 k-mesh): 59 to 79 s each on 4 vCPUs (AMD EPYC), summing to 8.2 min.", "Together these used 54 vCPU-minutes."]}}